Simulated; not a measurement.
{"formula": "Zr5CuAl2", "space_group": "Pbam", "property": "relaxed structure and formation energy", "method": {"name": "r²SCAN", "program": "dft", "known_error": "On alloys and other crystals with few anions or none in our tests, it missed measured formation enthalpies by 0.05 eV per atom and volumes by 1.5% on average. Its competing phases and elements may have used any of our builds. Put on one zero, their energies agreed within 0.13 meV per atom in nine of ten, but about one magnetic run in fifty ended in another state."}, "notes": ["A learned potential took the relaxation's first steps, and DFT finished it. No distortion of lower symmetry was looked for, except any that an order of spins or orbitals brings, so the crystal may be unstable against one.", "The hull is built from a list of measured and predicted phases of these elements, in the same method. Most of those were relaxed by a learned potential and then loosely by DFT, which in a few left the potential's cell as it was.", "In our tests the cohesive energies of 22 transition metals missed by 0.4 eV per atom on average, and a compound carries its elements' errors in proportion.", "The states at the Fermi level are averaged over about 0.1 eV.", "A label such as Zr1 counts that element's sites, in the structure's order.", "The formation energy is relative to ω-Zr (lower in r²SCAN than its usual form), fcc Cu and fcc Al.", "Our list of phases has no other structure of this formula, so none was compared."], "structure": {"cell": {"a": 5.906, "b": 11.73, "c": 4.59}, "sites": [["Zr", "2a", 0, 0, 0], ["Zr", "4g", 0.0972, 0.2687, 0], ["Zr", "4h", 0.1782, 0.6136, 0.5], ["Cu", "2c", 0, 0.5, 0], ["Al", "4h", 0.165, 0.8647, 0.5]], "relaxed_in": "r²SCAN", "before_relaxation": {"source": "a calculated one from the Alexandria database", "space_group": "Pbam", "cell": {"a": 6.011, "b": 11.935, "c": 4.463}, "sites": [["Zr", "2a", 0, 0, 0], ["Zr", "4g", 0.072, 0.2653, 0], ["Zr", "4h", 0.1992, 0.6144, 0.5], ["Cu", "2c", 0, 0.5, 0], ["Al", "4h", 0.1861, 0.8661, 0.5]]}}, "values": {"formation_energy_eV_per_atom": -0.265, "energy_above_hull_meV_per_atom": 83, "cohesive_energy_eV_per_atom": 5.21, "band_gap_eV": 0.0, "states_at_fermi_level_per_eV_per_atom": 0.87, "unenhanced_sommerfeld_coefficient_mJ_per_K2_per_mol_of_atoms": 2.05, "density_g_per_cm3": 5.99, "volume_Å3_per_atom": 19.87, "magnetic_order": "none", "dimensions_of_bonding": 3, "is_polar": false, "nearest_neighbours_Å": {"Zr–Cu": 2.77, "Zr–Al": 2.89}, "neighbours": {"Zr1": "2 Cu at 2.95 Å, 4 Al at 2.96 Å and 8 Zr (2 at 3.20, 4 at 3.26 and 2 at 3.61 Å)", "Zr2": "1 Cu at 2.77 Å, 4 Al (2 at 2.92 and 2 at 3.18 Å) and 8 Zr (7 at 2.99 to 3.21 and 1 at 3.61 Å)", "Zr3": "2 Cu at 2.85 Å, 4 Al at 2.89 to 3.06 Å and 7 Zr at 3.13 to 3.40 Å", "Cu": "8 Zr (2 at 2.77, 4 at 2.85 and 2 at 2.95 Å) [cube]", "Al": "10 Zr at 2.89 to 3.18 Å"}, "shortest_distances_of_other_pairs_Å": {"Cu–Al": 3.42, "Al–Al": 3.72}, "lowest_mixture_of_other_formulas": [{"formula": "Zr4Al3", "space_group": "P6/mmm", "share_of_atoms": 0.525, "formation_energy_eV_per_atom": -0.512, "structure_is_from": "the Materials Project"}, {"formula": "Zr2Cu", "space_group": "I4/mmm", "share_of_atoms": 0.375, "formation_energy_eV_per_atom": -0.128, "structure_is_from": "the Materials Project"}, {"formula": "Zr3Al", "space_group": "Pm-3m", "share_of_atoms": 0.1, "formation_energy_eV_per_atom": -0.309, "structure_is_from": "the Materials Project"}], "energy_above_that_mixture_meV_per_atom": 83}, "notes_on_the_results": {"notes": ["No lower state came from starting with parallel or opposed spins."]}, "run_times": {"relaxation_and_ground_state": ["The learned potential PET-MAD, first guess at the structure, which DFT may not use (16 atoms): 17 s on 4 vCPUs (AMD EPYC).", "r²SCAN single point, 2 runs (16 atoms): 19 s (36 k-points, spin-polarised) and 21 s (168 k-points, light settings) on 4 vCPUs (AMD EPYC).", "r²SCAN single point, 18 runs (16 atoms): from 10 s to 33 s (both of those: 168 k-points, spin-polarised, light settings) on 16 vCPUs, summing to 5.6 min.", "r²SCAN relaxation (16 atoms, 120 k-points, 8 steps): 27 s on 16 vCPUs (AMD EPYC).", "r²SCAN single point with band energies (16 atoms, 168 k-points, bands at 130 k-points): 15 s on 16 vCPUs (AMD EPYC).", "Together these used 1.7 vCPU-hours."]}}